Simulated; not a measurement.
{"formula": "Y3Rh4Sn", "space_group": "R-3m", "property": "magnetic ground state among collinear orders", "method": {"name": "r²SCAN", "program": "dft", "known_error": "On metals with no moment on V to Ni or in an f shell in our tests, it told rightly whether a magnet has a net moment or is an antiferromagnet in 4 of 7, gave moments to 7 of 18 that have no magnetic order, and made weak magnets' moments several times too large. Its competing phases and elements may have used any of our builds. Put on one zero, their energies agreed within 0.13 meV per atom in nine of ten, but about one magnetic run in fifty ended in another state."}, "notes": ["The moments are spins alone, and a site's is that within a sphere whose radius is about 0.4 of its atom's shortest bond.", "A label such as Rh1 counts that element's sites, in the structure's order.", "The values with spin–orbit coupling rest on a further run, with no atom moved and the spins started along c. All the others leave it out.", "The polarisation is averaged over about 0.1 eV."], "caution": "Some of these results are doubtful; see the notes after them.", "structure": {"cell": {"a": 4.756, "c": 23.301}, "sites": [["Y", "3a", 0, 0, 0], ["Y", "6c", 0, 0, 0.2457], ["Rh", "6c", 0, 0, 0.1251], ["Rh", "6c", 0, 0, 0.3774], ["Sn", "3b", 0, 0, 0.5]], "relaxed_in": "r²SCAN", "starting_structure": "a calculated one from the Alexandria database"}, "values": {"magnetic_order": "ferromagnetic", "kind_of_order_is_decided_in_this_method": false, "net_moment_μB_per_formula_unit": 0.49, "magnetisation_T": 0.037, "site_moments_μB": {"Rh1": 0.15, "Rh2": 0.12}, "spin_polarisation_at_fermi_level_percent": 9, "with_spin_orbit": {"net_spin_moment_μB_per_formula_unit": 0.4}, "without_it_on_the_same_k_points": {"net_spin_moment_μB_per_formula_unit": 0.44}, "list_of_orders": [{"order": "parallel spins", "energy_meV_per_magnetic_atom": 0}, {"order": "no moments", "energy_meV_per_magnetic_atom": 1.3}]}, "ground_state": {"method": "r²SCAN", "program": "dft", "energy_above_hull_meV_per_atom": 49}, "notes_on_the_results": {"notes": ["By their coarse meshes of k-points, the list's energies can be several meV off.", "The magnetic order is undecided, since the lowest states are too close to rank with confidence. One of them has no moments, and the values are for another. DFT often gives a metal weak moments that the real one lacks, so this one's may not be real.", "This is the lowest state found from ten collinear starts. The list's distances and energies, per Rh, are from rougher runs with fewer k-points, on the structure relaxed from parallel spins. With the full k-points, and relaxed only where that promised a gain, the best other state lies 1.2 meV per Rh higher."]}}